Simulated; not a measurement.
{"formula": "SrSeO3", "space_group": "P2_1/c", "property": "point defect", "of": {"defect": "N on O's site", "site": ["O", "4e", 0.3539, -0.0628, 0.7657]}, "method": {"name": "HSE06 supercell at one k-point, with the atoms held where r²SCAN+rVV10 left them after a search in PBEsol, and corrected for its size", "program": "VASP 6.6.1, with our DFT code for the band gap and the permittivities, and pydefect 0.10.1 for the correction"}, "notes": ["Charges from +3 to −1 were calculated, in a supercell of 80 atoms whose images lie 11.4 Å apart. There, at one mean-value k-point, away from Γ, VASP relaxed 18 defect structures with PBEsol, and then, with r²SCAN+rVV10, the best at each charge that the defect held. A relaxation stops, often at its first step in the second functional, once it is predicted to gain under 4 meV more in the first or 8 meV in the second, and that gain is counted. One that runs out of steps may have up to 50 meV left. The size correction (after Kumagai and Oba) uses a static permittivity of 9.1 to 16.7 by axis. Of three sites it is on the one that is lowest at a charge of −1, by 0.03 and 0.12 eV in PBEsol. Its other charges were started only there, and on another site its levels may differ.", "Only the nearest neighbours are listed, so longer bonds may be left out.", "The remaining notes are on the crystal's structure and ground state.", "The gap in r²SCAN+rVV10 is typically 20 to 30% too narrow, by our tests."], "caution": "Some of these results are doubtful; see the notes after them.", "structure": {"cell": {"a": 5.706, "b": 6.486, "c": 8.132, "beta": 95.38}, "sites": [["Sr", "4e", 0.1454, 0.215, 0.1746], ["Se", "4e", 0.3424, 0.6927, 0.0823], ["O", "4e", 0.0966, 0.6584, 0.5973], ["O", "4e", 0.3539, -0.0628, 0.7657], ["O", "4e", 0.2296, 0.5087, 0.9479]], "relaxed_in": "r²SCAN+rVV10", "starting_structure": "a calculated one from the Alexandria database"}, "values": {"host_band_gap_eV": 5.89, "stable_charges": [3, 2, 1, 0, -1], "transition_levels": [{"charges": "+3/+2", "above_valence_band_eV": 0.58, "below_conduction_band_eV": 5.31}, {"charges": "+2/+1", "above_valence_band_eV": 1.0, "below_conduction_band_eV": 4.89}, {"charges": "+1/0", "above_valence_band_eV": 1.2, "below_conduction_band_eV": 4.69}, {"charges": "0/-1", "above_valence_band_eV": 2.06, "below_conduction_band_eV": 3.82}]}, "ground_state": {"method": "r²SCAN+rVV10", "program": "our DFT code", "energy_above_hull_meV_per_atom": 71, "magnetic_order": "none"}, "notes_on_the_results": {"notes": ["VASP then ran HSE06 on five of the defect's structures and on the perfect cell, with the atoms held. Those are the states that were stable in r²SCAN or might become so, and the hybrid hasn't tested any other charge. The valence-band top is the perfect cell's highest level, moved by r²SCAN's step from its k-point to the true top, and the gap of 5.9 eV is HSE06's by our DFT code.", "As the Fermi level rises through the gap, the defect's charge goes from +3 to +2, then +1, then 0, then −1. (+3/+2) lies 0.58 eV above the valence-band top and 5.31 eV below the conduction-band bottom. (+2/+1) lies 1.00 eV above the valence-band top and 4.89 eV below the conduction-band bottom. (+1/0) lies 1.20 eV above the valence-band top and 4.69 eV below the conduction-band bottom. (0/−1) lies 2.06 eV above the valence-band top and 3.82 eV below the conduction-band bottom.", "Counting from the valence-band top, the study from r²SCAN+rVV10's energies, in the same gap, has (+3/+2) at 0.64 eV; (+2/0) at 0.97 eV; (0/−1) at 2.04 eV.", "At a charge of −1, it has 1 Se at 1.71 Å, where O had 1 Se at 1.71 Å. At a charge of 0, with one unpaired electron and 78% of the atoms' spin on one N, it has 1 Se at 1.79 Å, where O had 1 Se at 1.71 Å. At a charge of +1, it has 1 Se at 1.67 Å, where O had 1 Se at 1.71 Å, and one O atom has moved 1.5 Å off its site. At a charge of +2, with one unpaired electron and 92% of the atoms' spin on one N and one O, it has 1 O at 1.33 Å and 1 Se at 1.90 Å, where O had 1 Se at 1.71 Å, and lies 0.5 Å off the site, and one O atom has moved 1.1 Å towards the defect's site. At a charge of +3, it has 1 O at 1.22 Å, where O had 1 Se at 1.71 Å (of which 1 Se is now 1.99 Å away), and lies 0.8 Å off the site, and one O atom has moved 1.3 Å towards the defect's site.", "At a charge of +1, HSE06 leaves a force of 1.2 eV/Å, net of any in the perfect cell, on an atom, so that state might gain up to some tenths of an eV by relaxing.", "At a charge of +3 at least one starting structure didn't settle, or rearranged the whole cell, and is left out.", "The charge +1 is stable by only 0.10 eV, which is within this method's error, so it may not be stable at all. In the study in r²SCAN, the last hole at a charge of +3 is bound hardly more deeply, if at all, than one that traps itself in the perfect crystal, which gains 0.68 eV with its self-interaction avoided. So it may belong or pass to the host, and that charge may not be stable. HSE06 often makes so wide a gap too narrow, by a few tenths of an eV or, in the widest, by over 2 eV, so levels may lie further from one edge or both than is given, and one just inside the true gap may be missed.", "The remaining notes are on the crystal's structure and ground state.", "The crystal's relaxation moved far from the starting structure.", "The crystal's strongest bonds, judged by their lengths, formed layers before its relaxation, and now form a three-dimensional network.", "The crystal lies 71 meV per atom above another structure of this formula, a measured one (COD 2213989) in space group P2_1/m."], "on_the_method": {"known_error": "Only two deep acceptors' levels were checked, which were 0.06 and 0.13 eV deeper than measured."}}, "run_times": {"this_property": ["Our DFT code, r²SCAN single point (20 atoms, 36 k-points): 25 s on 4 vCPUs (Intel Xeon).", "Our DFT code, r²SCAN single point (20 atoms, 126 k-points): 17 s on 16 vCPUs (Intel Xeon).", "Our DFT code, r²SCAN single point with band energies (20 atoms, 36 k-points, bands at 94 k-points): 16 s on 16 vCPUs (Intel Xeon).", "Our DFT code, r²SCAN single point with band energies, 2 runs (20 atoms): 23 s (60 k-points, bands at 4 k-points) and 28 s (36 k-points, bands at 10 k-points) on 4 vCPUs (Intel Xeon).", "Our DFT code, HSE06 single point (20 atoms, 24 k-points): 51 s on 16 vCPUs (Intel Xeon).", "Our DFT code, r²SCAN DFPT Γ-point phonons, permittivity and Born charges with their ground state (20 atoms, 36 k-points, further k-points of its own for the field's response): 45 s on 16 vCPUs (Intel Xeon).", "pydefect, finite-size charge corrections, 23 runs: 1 to 2 s each on 4 vCPUs, summing to 43 s.", "Its runs, timed or not, include those on the perfect crystal, and the semilocal search for the defect's structures."]}}